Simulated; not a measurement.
{"formula": "Ca3CdS4", "space_group": "P4/mmm", "property": "relaxed structure and formation energy", "method": {"name": "r²SCAN", "program": "dft", "known_error": "On compounds other than oxides and halides in our tests, it missed measured formation enthalpies by 0.06 eV per atom and volumes by 1.6% on average. Its competing phases and elements may have used any of our builds. Put on one zero, their energies agreed within 0.13 meV per atom in nine of ten, but about one magnetic run in fifty ended in another state."}, "notes": ["A learned potential took the relaxation's first steps, and DFT finished it. No distortion of lower symmetry was looked for, except any that an order of spins or orbitals brings, so the crystal may be unstable against one.", "The hull is built from a list of measured and predicted phases of these elements, in the same method. Most of those were relaxed by a learned potential and then loosely by DFT, which in a few left the potential's cell as it was.", "A label such as Ca1 counts that element's sites, in the structure's order.", "The formation energy is relative to fcc Ca, hcp Cd and orthorhombic S₈.", "Our list of phases has no other structure of this formula, so none was compared.", "The gap in r²SCAN is typically 20 to 30% too narrow, by our tests."], "values": {"formation_energy_eV_per_atom": -2.013, "energy_above_hull_meV_per_atom": 34, "cohesive_energy_eV_per_atom": 4.41, "band_gap_eV": 2.11, "gap_is_direct": false, "least_direct_gap_eV": 2.36, "density_g_per_cm3": 3.34, "volume_Å3_per_atom": 22.41, "magnetic_order": "none", "dimensions_of_bonding": 3, "is_polar": false, "nearest_neighbours_Å": {"Ca–S": 2.76, "Cd–S": 2.76}, "neighbours": {"Ca1": "6 S (4 at 2.82 and 2 at 2.87 Å) [CaS₆ octahedron]", "Ca2": "6 S (1 at 2.76, 4 at 2.82 and 1 at 2.86 Å) [CaS₆ octahedron]", "Cd": "6 S (2 at 2.76 and 4 at 2.82 Å) [CdS₆ octahedron]", "S1": "6 Ca (4 at 2.82 and 2 at 2.86 Å)", "S2": "2 Ca at 2.76 Å and 4 Cd at 2.82 Å", "S3": "1 Cd at 2.76 Å and 5 Ca (4 at 2.82 and 1 at 2.87 Å)"}, "shortest_distances_of_other_pairs_Å": {"Ca–Cd": 3.95, "Ca–Ca": 3.99, "Cd–Cd": 3.99}, "lowest_mixture_of_other_formulas": [{"formula": "CaS", "space_group": "Fm-3m", "share_of_atoms": 0.75, "formation_energy_eV_per_atom": -2.461, "structure_is_from": "the Materials Project"}, {"formula": "CdS", "space_group": "P6_3mc", "share_of_atoms": 0.25, "formation_energy_eV_per_atom": -0.81, "structure_is_from": "the Materials Project"}], "energy_above_that_mixture_meV_per_atom": 34}, "structure": {"cell": {"a": 3.992, "c": 11.254}, "sites": [["Ca", "1a", 0, 0, 0], ["Ca", "2h", 0.5, 0.5, 0.2545], ["Cd", "1b", 0, 0, 0.5], ["S", "1c", 0.5, 0.5, 0], ["S", "1d", 0.5, 0.5, 0.5], ["S", "2g", 0, 0, 0.2549]], "relaxed_in": "r²SCAN", "before_relaxation": {"source": "a calculated one from the Alexandria database", "space_group": "P4/mmm", "cell": {"a": 4.008, "c": 11.315}, "sites": [["Ca", "1a", 0, 0, 0], ["Ca", "2h", 0.5, 0.5, 0.2542], ["Cd", "1b", 0, 0, 0.5], ["S", "1c", 0.5, 0.5, 0], ["S", "1d", 0.5, 0.5, 0.5], ["S", "2g", 0, 0, 0.2542]]}}, "notes_on_the_results": {"notes": ["Through its 6 S, Ca1 shares edges with 12 Ca, and corners with 4 Ca (Ca–S–Ca 180°) and 2 Cd. Through its 6 S, Ca2 shares edges with 8 Ca and 4 Cd, and corners with 6 Ca (Ca–S–Ca 180°). Through its 6 S, Cd shares edges with 8 Ca and 4 Cd, and corners with 2 Ca and 4 Cd (Cd–S–Cd 180°).", "No moments survive from a start with parallel spins.", "The band gap is indirect, from X to Γ. The least direct gap lies at Γ."]}, "run_times": {"relaxation_and_ground_state": ["The learned potential PET-MAD, first guess at the structure, which DFT may not use (8 atoms): 10 s on 4 vCPUs (Intel Xeon).", "r²SCAN single point, 2 runs (8 atoms): 6 s (50 k-points, spin-polarised) and 10 s (200 k-points) on 4 vCPUs.", "r²SCAN relaxation (8 atoms, 50 k-points, 4 steps): 9 s on 4 vCPUs (Intel Xeon).", "r²SCAN single point with band energies, 2 runs (8 atoms, 50 k-points): 10 s (bands at 45 k-points) and 11 s (bands at 13 k-points) on 4 vCPUs (Intel Xeon).", "Together these used 3.7 vCPU-minutes."]}}